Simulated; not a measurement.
{"formula": "Cr3N", "space_group": "C222_1", "property": "relaxed structure and formation energy", "method": {"name": "r²SCAN", "program": "dft", "known_error": "On magnetic metals in our tests, it missed measured formation enthalpies by 0.08 eV per atom and volumes by 2% on average. Its competing phases and elements may have used one too. Put on one zero, their energies agreed within 0.13 meV per atom in nine of ten, but about one magnetic run in fifty ended in another state."}, "notes": ["A learned potential took the relaxation's first steps, and DFT finished it. No distortion of lower symmetry was looked for, except any that an order of spins or orbitals brings, so the crystal may be unstable against one.", "The hull is built from a list of measured and predicted phases of these elements, in the same method. Most of those were relaxed by a learned potential and then loosely by DFT, which in a few left the potential's cell as it was.", "In our tests the cohesive energies of 22 transition metals missed by 0.4 eV per atom on average, and a compound carries its elements' errors in proportion.", "The states at the Fermi level are averaged over about 0.1 eV.", "A label such as Cr1 counts that element's sites, in the structure's order.", "The formation energy is relative to antiferromagnetic bcc Cr and N₂ molecules.", "r²SCAN can give a metal moments that are too large, or that the real one lacks, and can choose the wrong order.", "r²SCAN puts the magnetic metals Cr, Fe and Co too low in energy beside many of their compounds, so this crystal's energy above the hull may be too high."], "values": {"formation_energy_eV_per_atom": -0.269, "energy_above_hull_meV_per_atom": 162, "cohesive_energy_eV_per_atom": 4.08, "band_gap_eV": 0.0, "states_at_fermi_level_per_eV_per_atom": 0.41, "unenhanced_sommerfeld_coefficient_mJ_per_K2_per_mol_of_atoms": 0.96, "density_g_per_cm3": 6.14, "volume_Å3_per_atom": 11.49, "magnetic_order": "antiferromagnetic", "kind_of_order_is_decided_in_this_method": true, "net_moment_μB_per_formula_unit": 0.0, "dimensions_of_bonding": 3, "is_polar": false, "nearest_neighbours_Å": {"Cr–N": 1.96}, "neighbours": {"Cr1": "2 N at 1.99 Å (126° apart) and 12 Cr at 2.69 to 2.91 Å", "Cr2": "2 N at 1.96 and 1.98 Å (134° apart) and 12 Cr at 2.69 to 3.01 Å", "N": "6 Cr (2 at 1.96, 2 at 1.98 and 2 at 1.99 Å) [NCr₆ octahedron, angles 87 to 94°]"}, "lowest_mixture_of_other_formulas": [{"formula": "CrN", "space_group": "Fm-3m", "share_of_atoms": 0.5, "formation_energy_eV_per_atom": -0.862, "structure_is_from": "the Materials Project"}, {"formula": "Cr", "share_of_atoms": 0.5}], "energy_above_that_mixture_meV_per_atom": 162}, "structure": {"cell": {"a": 4.778, "b": 8.434, "c": 4.562}, "sites": [["Cr", "4a", 0.1896, 0, 0], ["Cr", "8c", 0.1814, 0.3314, 0.0192], ["N", "4b", 0, 0.1612, 0.25]], "relaxed_in": "r²SCAN", "before_relaxation": {"source": "a calculated one, made by putting other elements into a structure from the Materials Project or the Crystallography Open Database and relaxing it with the learned potential PET-OMat", "space_group": "P6_322", "cell": {"a": 4.651, "c": 4.299}, "sites": [["Cr", "6g", 0.3197, 0, 0], ["N", "2c", "1/3", "2/3", 0.25]]}}, "notes_on_the_results": {"notes": ["The crystal's relaxation began in space group P6_322 with 8 atoms in the primitive cell, and didn't keep that symmetry.", "No other structure of this formula was found to lie lower."]}, "run_times": {"relaxation_and_ground_state": ["r²SCAN single point, 15 runs (8 atoms): from 6 s (810 k-points, light settings) to 23 s (576 k-points, spin-polarised, light settings) on 4 vCPUs, summing to 3.5 min.", "r²SCAN single point, 14 runs: from 7 s (16 atoms, 288 k-points, spin-polarised, light settings) to 25 s (16 atoms, 486 k-points, spin-polarised) on 16 vCPUs (AMD EPYC), summing to 3.3 min.", "r²SCAN relaxation, 7 runs: from 6 s (8 atoms, 576 k-points, 7 steps) to 71 s (8 atoms, 576 k-points, spin-polarised, 9 steps) on 16 vCPUs (AMD EPYC), summing to 3.1 min.", "r²SCAN relaxation (8 atoms, 1,452 k-points, 5 steps): 27 s on 4 vCPUs (Intel Xeon 6975P-C).", "r²SCAN single point, 5 runs (spin-polarised, light settings): from 69 s to 2.6 min (both of those: 8 atoms, 9×9×9 k-mesh) on 16 vCPUs (AMD EPYC), summing to 9.7 min.", "r²SCAN single point with band energies (16 atoms, 486 k-points, bands at 238 k-points, spin-polarised): 51 s on 16 vCPUs (AMD EPYC).", "Together these used 4.8 vCPU-hours."]}}